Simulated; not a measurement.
{"formula": "Ca4N2S", "space_group": "Cmcm", "property": "spin–orbit splittings at the band edges", "method": {"name": "r²SCAN with spin–orbit coupling", "program": "dft", "known_error": "In our tests on 11 semiconductors with no atom heavier than tellurium, r²SCAN's split-off energies were typically 5% under the measured ones (in Carrier and Wei, arXiv:cond-mat/0403409), while its gaps are usually too narrow, and its spin splittings have had only one test against measurement (Sakano et al., arXiv:1205.3005)."}, "notes": ["The bands, and so the gap, were made self-consistent with spin–orbit coupling, with no atom moved.", "The crystal has an inversion, which with time reversal keeps every level twofold, so no band's spins are split.", "Coordinates of k are in the reciprocal axes of the conventional cell.", "The remaining notes are on the crystal's structure and ground state.", "The gap in r²SCAN is typically 20 to 30% too narrow, by our tests."], "structure": {"cell": {"a": 3.667, "b": 12.106, "c": 11.931}, "sites": [["Ca", "4a", 0, 0, 0], ["Ca", "4c", 0, 0.4439, 0.25], ["Ca", "8f", 0, 0.2642, 0.604], ["N", "8f", 0, 0.3639, 0.069], ["S", "4c", 0, 0.1111, 0.25]], "relaxed_in": "r²SCAN", "starting_structure": "a calculated one from the Alexandria database"}, "values": {"r²SCAN_gap_without_the_coupling_eV": 1.37, "r²SCAN_gap_with_the_coupling_eV": 1.37, "valence_top_at": "zone-boundary point k = (0, 1, 0)", "conduction_bottom_at": "Γ", "valence_spin_splitting_meV": 0, "valence_spin_splitting_coefficient_α_eV_Å": 0, "conduction_spin_splitting_meV": 0, "conduction_spin_splitting_coefficient_α_eV_Å": 0}, "ground_state": {"method": "r²SCAN", "program": "dft", "energy_above_hull_meV_per_atom": 17, "magnetic_order": "none"}, "notes_on_the_results": {"notes": ["Without the coupling, neither edge is a threefold level that lies clear of the other bands, so no split-off energy is given."]}, "run_times": {"this_property": ["r²SCAN+SOC single point with band energies (14 atoms, 48 k-points, with a search for the band edges over many further k-points): 21 s on 16 vCPUs (AMD EPYC)."]}}